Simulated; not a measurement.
{"formula": "Zn3SeS2", "space_group": "Cc", "property": "elastic stiffness", "method": {"name": "r²SCAN, from the stresses under strains of about 1% with the atoms relaxed, at 0 K", "program": "dft", "known_error": "In our tests of r²SCAN on semiconductors and insulators without moments, the bulk modulus was typically 6% from the measured one (167 crystals), and the shear modulus 4%, mostly too high (57)."}, "notes": ["The constants are the independent ones, in Voigt's notation, with x along a and y in the plane of a and b.", "The first three moduli are a polycrystal's, as Hill's means of Reuss's and Voigt's bounds, and they give the sound speeds and the Debye temperature. The hydrostatic bulk modulus is a single crystal's, in the limit of zero pressure. The minimum conductivity is Cahill's estimate of what vibrations alone would carry in the same solid fully disordered, at high temperature, and isn't the crystal's.", "An elastically stable crystal can still have unstable vibrations.", "The remaining notes are on the crystal's structure and ground state.", "The gap in r²SCAN is typically 20 to 30% too narrow, by our tests."], "structure": {"cell": {"a": 6.712, "b": 11.63, "c": 6.71, "beta": 109.46}, "sites": [["Zn", "4a", 0, 0.0828, 0], ["Zn", "4a", 0.0152, 0.2437, 0.5009], ["Zn", "4a", 0.0183, 0.4102, 0.0132], ["Se", "4a", 0.386, 0.0848, 0.1288], ["S", "4a", 0.3857, 0.2524, 0.6301], ["S", "4a", 0.3865, 0.417, 0.1297]], "relaxed_in": "r²SCAN", "starting_structure": "a calculated one from the Alexandria database"}, "values": {"bulk_modulus_GPa": 73.6, "shear_modulus_GPa": 33.8, "young_modulus_GPa": 87.8, "poisson_ratio": 0.3, "elastically_stable": true, "elastic_constants_GPa": {"C11": 128, "C12": 51.2, "C13": 42.2, "C22": 127, "C23": 42.4, "C33": 136, "C44": 29.5, "C55": 29.3, "C66": 38.2, "C15": 12.4, "C25": -12.4, "C35": -0.1, "C46": -12.5}, "density_g_per_cm3": 4.56, "hydrostatic_bulk_modulus_GPa": 73.6, "bulk_modulus_bounds_GPa": [73.6, 73.6], "shear_modulus_bounds_GPa": [31.1, 36.4], "universal_anisotropy_index": 0.85, "bulk_over_shear_modulus": 2.18, "young_moduli_along_x_y_z_GPa": [91.9, 91.8, 116], "linear_compressibilities_along_x_y_z_per_TPa": [4.52, 4.52, 4.54], "longitudinal_sound_speed_km_per_s": 5.1, "transverse_sound_speed_km_per_s": 2.72, "mean_sound_speed_km_per_s": 3.04, "debye_temperature_K": 330, "minimum_lattice_thermal_conductivity_W_per_m_K": 0.78}, "ground_state": {"method": "r²SCAN", "program": "dft", "energy_above_hull_meV_per_atom": 6, "magnetic_order": "none"}, "run_times": {"this_property": ["r²SCAN relaxation in a fixed cell for the elastic constants, 8 runs (12 atoms, 100 k-points, 4 steps): 19 to 30 s each on 16 vCPUs (AMD EPYC), summing to 3.1 min."]}}